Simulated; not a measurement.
{"formula": "Pd5Ga3", "space_group": "Cmmm", "property": "relaxed structure and formation energy", "method": {"name": "r²SCAN", "program": "dft", "known_error": "On alloys and other crystals with few anions or none in our tests, it missed measured formation enthalpies by 0.05 eV per atom and volumes by 1.5% on average. Its competing phases and elements may have used any of our builds. Put on one zero, their energies agreed within 0.13 meV per atom in nine of ten, but about one magnetic run in fifty ended in another state."}, "notes": ["A learned potential took the relaxation's first steps, and DFT finished it. No distortion of lower symmetry was looked for, except any that an order of spins or orbitals brings, so the crystal may be unstable against one.", "The hull is built from a list of measured and predicted phases of these elements, in the same method. Most of those were relaxed by a learned potential and then loosely by DFT, which in a few left the potential's cell as it was.", "In our tests the cohesive energies of 22 transition metals missed by 0.4 eV per atom on average, and a compound carries its elements' errors in proportion.", "The states at the Fermi level are averaged over about 0.1 eV.", "A label such as Pd1 counts that element's sites, in the structure's order.", "The formation energy is relative to fcc Pd (ferromagnetic in r²SCAN, unlike the real metal; the moments lower that metal by about 10 meV per Pd atom) and α-Ga."], "structure": {"cell": {"a": 7.273, "b": 8.133, "c": 3.941}, "sites": [["Pd", "2a", 0, 0, 0], ["Pd", "4e", 0.25, 0.25, 0], ["Pd", "4h", 0.2896, 0, 0.5], ["Ga", "2b", 0.5, 0, 0], ["Ga", "4j", 0, 0.2118, 0.5]], "relaxed_in": "r²SCAN", "before_relaxation": {"source": "a calculated one from the Alexandria database", "space_group": "Cmmm", "cell": {"a": 7.362, "b": 8.219, "c": 3.972}, "sites": [["Pd", "2a", 0, 0, 0], ["Pd", "4e", 0.25, 0.25, 0], ["Pd", "4h", 0.2881, 0, 0.5], ["Ga", "2b", 0.5, 0, 0], ["Ga", "4j", 0, 0.2124, 0.5]]}}, "values": {"formation_energy_eV_per_atom": -0.618, "energy_above_hull_meV_per_atom": 29, "cohesive_energy_eV_per_atom": 4.25, "band_gap_eV": 0.0, "states_at_fermi_level_per_eV_per_atom": 0.34, "unenhanced_sommerfeld_coefficient_mJ_per_K2_per_mol_of_atoms": 0.8, "density_g_per_cm3": 10.56, "volume_Å3_per_atom": 14.57, "magnetic_order": "none", "dimensions_of_bonding": 3, "is_polar": false, "nearest_neighbours_Å": {"Pd–Ga": 2.5}, "neighbours": {"Pd1": "4 Ga at 2.62 Å and 8 Pd (4 at 2.73 and 4 at 2.88 Å) [cuboctahedron]", "Pd2": "6 Ga (4 at 2.70 and 2 at 2.73 Å) and 6 Pd (2 at 2.73 and 4 at 2.85 Å) [cuboctahedron]", "Pd3": "6 Ga (2 at 2.50, 2 at 2.72 and 2 at 2.80 Å) and 7 Pd (4 at 2.85, 2 at 2.88 and 1 at 3.06 Å)", "Ga1": "8 Pd (4 at 2.50 and 4 at 2.73 Å) and 4 Ga at 3.06 Å [distorted cuboctahedron]", "Ga2": "10 Pd at 2.62 to 2.80 Å and 2 Ga at 3.06 Å"}, "lowest_mixture_of_other_formulas": [{"formula": "Pd2Ga", "space_group": "Pnma", "share_of_atoms": 0.75, "formation_energy_eV_per_atom": -0.645, "structure_is_from": "the Materials Project"}, {"formula": "PdGa", "space_group": "P2_13", "share_of_atoms": 0.25, "formation_energy_eV_per_atom": -0.656, "structure_is_from": "the Materials Project"}], "energy_above_that_mixture_meV_per_atom": 29}, "measured": ["Measured on Ga3Pd5 (Pbam): volume 14.35 Å³/atom (diffraction)."], "notes_on_the_results": {"notes": ["Another structure of this formula, one from the Materials Project in space group Pbam, lies 16 meV per atom below the crystal. That structure has a formation energy of −0.634 eV per atom and 14.5 Å³ per atom, and is listed with 16 atoms in its primitive cell. On its own mesh of k-points, that structure's gap is zero in r²SCAN. The Materials Project or the COD lists a sample in that space group.", "The relaxed crystal is itself among the listed phases, one built by analogy with a form of Pt₅Ga₃.", "No lower state came from starting with parallel spins."]}, "run_times": {"relaxation_and_ground_state": ["The learned potential PET-MAD, first guess at the structure, which DFT may not use (8 atoms): 11 s on 4 vCPUs (Intel Xeon).", "r²SCAN single point, 5 runs (8 atoms): from 9 s (300 k-points, light settings) to 19 s (792 k-points) on 4 vCPUs (AMD EPYC), summing to 64 s.", "r²SCAN relaxation, 2 runs (8 atoms): 7 s (300 k-points, 6 steps) and 11 s (792 k-points, 5 steps) on 16 vCPUs.", "r²SCAN single point with band energies (8 atoms, 360 k-points, bands at 283 k-points): 9 s on 16 vCPUs (AMD EPYC).", "Together these used 12 vCPU-minutes."]}}